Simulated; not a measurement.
{"formula": "LaPd12", "space_group": "I4/mmm", "property": "relaxed structure and formation energy", "method": {"name": "r²SCAN", "program": "dft", "known_error": "On alloys and other crystals with few anions or none in our tests, it missed measured formation enthalpies by 0.05 eV per atom and volumes by 1.5% on average. Its competing phases and elements may have used any of our builds. Put on one zero, their energies agreed within 0.13 meV per atom in nine of ten, but about one magnetic run in fifty ended in another state."}, "notes": ["A learned potential took the relaxation's first steps, and DFT finished it. No distortion of lower symmetry was looked for, except any that an order of spins or orbitals brings, so the crystal may be unstable against one.", "The hull is built from a list of measured and predicted phases of these elements, in the same method. Most of those were relaxed by a learned potential and then loosely by DFT, which in a few left the potential's cell as it was.", "In our tests the cohesive energies of 22 transition metals missed by 0.4 eV per atom on average, and a compound carries its elements' errors in proportion.", "The states at the Fermi level are averaged over about 0.1 eV.", "A label such as Pd1 counts that element's sites, in the structure's order.", "Our list of phases has no other structure of this formula, so none was compared."], "values": {"formation_energy_eV_per_atom": -0.247, "energy_above_hull_meV_per_atom": 27, "cohesive_energy_eV_per_atom": 4.33, "band_gap_eV": 0.0, "states_at_fermi_level_per_eV_per_atom": 1.31, "unenhanced_sommerfeld_coefficient_mJ_per_K2_per_mol_of_atoms": 3.08, "density_g_per_cm3": 10.91, "volume_Å3_per_atom": 16.58, "magnetic_order": "none", "dimensions_of_bonding": 3, "is_polar": false, "nearest_neighbours_Å": {"Pd–Pd": 2.62, "La–Pd": 3.19}, "neighbours": {"La": "20 Pd (4 at 3.19, 8 at 3.30 and 8 at 3.46 Å)", "Pd1": "10 Pd (2 at 2.62, 4 at 2.63 and 4 at 2.78 Å) and 2 La at 3.46 Å [icosahedron]", "Pd2": "13 Pd (9 at 2.69 to 2.88 and 4 at 3.24 Å) and 1 La at 3.19 Å", "Pd3": "10 Pd at 2.63 to 2.88 Å and 2 La at 3.30 Å [distorted icosahedron]"}, "lowest_mixture_of_other_formulas": [{"formula": "Pd", "share_of_atoms": 0.538}, {"formula": "LaPd5", "space_group": "P6/mmm", "share_of_atoms": 0.462, "formation_energy_eV_per_atom": -0.594, "structure_is_from": "the Materials Project"}], "energy_above_that_mixture_meV_per_atom": 27}, "structure": {"cell": {"a": 9.068, "c": 5.243}, "sites": [["La", "2a", 0, 0, 0], ["Pd", "8f", 0.25, 0.25, 0.25], ["Pd", "8i", 0.3519, 0, 0], ["Pd", "8j", 0.2797, 0.5, 0]], "relaxed_in": "r²SCAN", "before_relaxation": {"source": "a calculated one from the Alexandria database", "space_group": "I4/mmm", "cell": {"a": 9.153, "c": 5.295}, "sites": [["La", "2a", 0, 0, 0], ["Pd", "8f", 0.25, 0.25, 0.25], ["Pd", "8i", 0.3515, 0, 0], ["Pd", "8j", 0.2805, 0.5, 0]]}}, "notes_on_the_results": {"notes": ["The formation energy is relative to double hcp La and fcc Pd (ferromagnetic in r²SCAN, unlike the real metal; the moments lower that metal by about 10 meV per Pd atom).", "The relaxed crystal is itself among the listed phases, one from Alexandria.", "No lower state came from starting with parallel or opposed spins."]}, "run_times": {"relaxation_and_ground_state": ["The learned potential PET-MAD, first guess at the structure, which DFT may not use (13 atoms): 10 s on 4 vCPUs (AMD EPYC).", "r²SCAN single point, 15 runs (13 atoms): from 5 s (160 k-points, light settings) to 73 s (160 k-points, spin-polarised, light settings) on 4 vCPUs, summing to 7.0 min.", "r²SCAN single point, 3 runs (13 atoms, 160 k-points, spin-polarised, light settings): 5 to 14 s each on 16 vCPUs, summing to 29 s.", "r²SCAN single point (13 atoms, 160 k-points, spin-polarised, light settings): 4 s on one H100 GPU.", "r²SCAN relaxation (13 atoms, 160 k-points, 5 steps): 32 s on 4 vCPUs (AMD EPYC 7R32).", "r²SCAN single point with band energies (13 atoms, 256 k-points, bands at 140 k-points): 37 s on 4 vCPUs (Intel Xeon 6975P-C).", "Together these used 41 vCPU-minutes and 4 s of an H100."]}}